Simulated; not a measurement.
{"material": "bilayer YCl₃", "family": "bilayers of layered halides, oxides and other crystals", "design": {"layer": "YCl3"}, "joint": "bilayer YCl₃", "method": "Two layers in vacuum, at 0 K, with their atoms and lattice relaxed in r²SCAN+rVV10 (PAW, 500 eV, and 700 eV for the lattice). They are also pressed up to 1.2 Å closer and relaxed again, and the lower minimum is kept. Stiffnesses are those between the layers' centres of mass, with each plane of atoms free to move as a whole, and that for shear is the mean of two directions. The parted layers keep the joint's lattice. Where a crystal has two unlike gaps that alternate, only one is calculated. Band gaps are found on a k-mesh, where any spin–orbit shift is r²SCAN's, and any shift to HSE06 is interpolated from a mesh that may be coarser. Energies and forces have no spin–orbit coupling or dipole correction. No other stacking, magnetic order or charge-density wave is sought.", "check_against_measurements": {"summary": "The gap was compared with those of 43 bulk crystals (Crystallography Open Database), 36 of them with halogens outermost. On the 40 that gave a value it was 0.02 Å too wide on average, and 0.11 Å off in a change between two of them, against 1.0 Å for predicting none. Only three had gaps under 2 Å, which came out about 0.16 Å too narrow, and without them the error is 0.09 Å against 0.46. All but one had at most 8 atoms in a layer's cell, as only half of the list does. The comparison leaves out hydroxides, which are unchecked, and five layers with pnictogens outermost that had been compared earlier, one of which was 1.1 Å wider than its bulk crystal. The stiffnesses were compared with 13 crystals' each, nearly all from a bulk crystal's elastic constants or vibrations, which needn't be a bilayer's. A change in the shear stiffness was off by a factor of 2.3, against 2.7 for predicting none, and one in the normal stiffness by a factor of 2.6, which is no better than predicting none. Without that same pnictogen the factors are 1.5 and 1.9. The work of separation is unchecked.", "properties": {"gap between the layers": {"bar": "met", "least_change_taken_as_resolved": "0.35 Å"}}, "failed": {"normal stiffness": "an error in a change of 0.96 in the logarithm, against a bar of 0.25 and 0.88 for predicting no change"}}, "start": "The layers began as they lie in a measured crystal, of space group 12 (the Crystallography Open Database's entry 1528118; Templeton and Carter, Journal of Physical Chemistry 58, 940, 1954). Their gap began at 3.04 Å. Once relaxed, they were pressed 1.2 Å closer and relaxed again, which led to the same energy, within 0.002 J/m².", "spins": "The calculation has no spin polarisation, since parallel spins didn't lower the energy of one layer, as it began, by over 5 meV a cell.", "k_mesh": [9, 9], "values": {"normal_stiffness_GPa_per_nm": 33.4, "breathing_mode_per_cm": 34.3, "breathing_mode_share_of_rigid_motion": 1.0, "shear_stiffness_GPa_per_nm": 8.6, "shear_modes_per_cm": [17.3, 17.4], "gap_between_outermost_nuclei_angstrom": 2.961, "nearest_atoms": "Cl–Cl", "nearest_distance_angstrom": 3.69, "work_of_separation_J_per_m2": 0.14, "rigid_pull_angstrom_and_J_per_m2": [[-0.3475, 0.0314], [-0.1675, 0.006], [0.0125, 0.0], [0.1925, 0.0053], [0.3725, 0.0163], [0.5525, 0.0296], [0.7325, 0.0431], [0.9125, 0.0559], [1.0925, 0.0673]], "one_layer_as_it_lies_in_the_joint": {"method": "HSE06 plus r²SCAN's spin–orbit shift", "band_gap_eV": 6.45}, "bilayer": {"method": "HSE06 plus r²SCAN's spin–orbit shift", "band_gap_eV": 6.27}}, "structure_before_relaxing": {"lattice_angstrom": [[6.9002, 0.0, 0.0], [-3.4302, 5.9871, 0.0], [0.0, 0.0, 25.92]], "symbols": ["Y", "Cl", "Y", "Cl", "Cl", "Cl", "Cl", "Cl", "Y", "Cl", "Y", "Cl", "Cl", "Cl", "Cl", "Cl"], "positions_angstrom": [[-1.715, 4.993, 9.954], [3.024, 5.217, 11.439], [5.185, 0.994, 9.954], [4.247, 3.065, 8.511], [2.922, 0.779, 11.397], [0.548, 5.209, 8.511], [0.446, 0.77, 8.469], [-0.777, 2.922, 11.397], [2.872, 1.003, 15.966], [0.711, 1.227, 17.451], [-0.558, 2.991, 15.966], [-1.496, 5.062, 14.523], [4.079, 2.775, 17.409], [5.136, 1.218, 14.523], [1.604, 2.767, 14.481], [0.38, 4.919, 17.409]], "layer": [0, 0, 0, 0, 0, 0, 0, 0, 1, 1, 1, 1, 1, 1, 1, 1]}, "structure": {"lattice_angstrom": [[6.8426, -0.0049, 0.0], [-3.4059, 5.9348, 0.0], [0.0, 0.0, 25.92]], "symbols": ["Y", "Cl", "Y", "Cl", "Cl", "Cl", "Cl", "Cl", "Y", "Cl", "Y", "Cl", "Cl", "Cl", "Cl", "Cl"], "positions_angstrom": [[-1.69, 4.961, 9.983], [2.977, 5.137, 11.473], [5.144, 1.0, 9.983], [4.206, 2.98, 8.508], [2.945, 0.859, 11.439], [0.495, 5.131, 8.508], [0.471, 0.813, 8.49], [-0.719, 2.982, 11.439], [2.844, 0.973, 15.925], [0.675, 1.165, 17.418], [-0.57, 2.952, 15.925], [-1.541, 4.931, 14.468], [4.088, 2.776, 17.4], [5.044, 1.114, 14.468], [1.606, 2.77, 14.434], [0.377, 4.927, 17.4]], "layer": [0, 0, 0, 0, 0, 0, 0, 0, 1, 1, 1, 1, 1, 1, 1, 1]}, "run_times": ["r²SCAN+rVV10 single points, 2 runs (8 atoms): 11 to 15 s each on 16 vCPUs (AMD EPYC).", "r²SCAN+rVV10 relaxation of the lattice in the DFT code, 2 runs (16 atoms): 162 to 344 s each on 16 vCPUs (Intel Xeon).", "r²SCAN+rVV10 relaxation, 3 runs (8 to 16 atoms): 14 to 31 s each on 16 vCPUs (AMD EPYC).", "r²SCAN+rVV10 single points, 7 runs (16 atoms): 29 to 282 s each on 16 vCPUs (AMD EPYC, Intel Xeon).", "r²SCAN+rVV10 band edges, 4 runs (8 to 16 atoms): 13 to 28 s each on 16 vCPUs (AMD EPYC, Intel Xeon).", "r²SCAN spin–orbit band edges (8 atoms): 53 s on 16 vCPUs (AMD EPYC).", "HSE06 band edges, 2 runs (8 to 16 atoms): 29 to 185 s each on 16 vCPUs (AMD EPYC).", "r²SCAN spin–orbit band edges (16 atoms): 41 s on 60 vCPUs (AMD EPYC)."]}